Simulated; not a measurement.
{"formula": "HgGa4As4Se", "space_group": "R3m", "property": "point defect", "of": {"defect": "O on As's site", "site": ["As", "3a", 0, 0, 0.0503]}, "method": {"name": "HSE06 supercell at one k-point, with the atoms held where r²SCAN+rVV10 left them after a search in PBEsol, and corrected for its size", "program": "VASP 6.6.1, with our DFT code for the band gap and the permittivities, our DFT code for the step to the valence-band top, and pydefect 0.10.1 for the correction", "known_error": "Twenty donors' levels were 0.13 eV from measured ones on average, but the eight deeper than 0.1 eV were 0.3 off and the worst 1.2. Any check of this hybrid's levels against measurement, here or in the notes, used r²SCAN's step from the supercell's highest filled level to the valence-band top. None was repeated with the hybrid's own step, which is used here. That step is calculated in our DFT code, and is taken to be the same in VASP."}, "notes": ["Charges from +1 to −1 were calculated, in a supercell of 70 atoms whose images lie 10.7 Å apart. There, at one mean-value k-point, away from Γ, VASP relaxed 13 defect structures with PBEsol, and then, with r²SCAN+rVV10, the best at each charge that the defect held. A relaxation stops, often at its first step in the second functional, once it is predicted to gain under 4 meV more in the first or 8 meV in the second, and that gain is counted. One that runs out of steps may have up to 50 meV left. The size correction (after Kumagai and Oba) uses a static permittivity of 14.7 to 15.8 by axis. Of three sites it is on the one that is lowest at a charge of +1, by 0.35 and 0.41 eV in PBEsol. Its other charges were started only there, and on another site its levels may differ. Of the four sites that As has, only three were calculated.", "Only the nearest neighbours are listed, so longer bonds may be left out.", "The remaining notes are on the crystal's structure and ground state.", "Without spin–orbit coupling, a narrow gap in r²SCAN+rVV10 of a compound of Sb, Te, Hg or Tl can be too wide as well as too narrow.", "With spin–orbit coupling a gap in r²SCAN+rVV10 is usually too narrow, so it needn't be nearer the real one than the gap without."], "values": {"host_band_gap_eV": 0.98, "stable_charges": [1, -1], "transition_levels": [{"charges": "+1/-1", "above_valence_band_eV": 0.77, "below_conduction_band_eV": 0.21}]}, "structure": {"cell": {"a": 4.026, "c": 50.365}, "sites": [["Hg", "3a", 0, 0, 0], ["Ga", "3a", 0, 0, 0.1949], ["Ga", "3a", 0, 0, 0.3992], ["Ga", "3a", 0, 0, 0.5925], ["Ga", "3a", 0, 0, 0.7971], ["As", "3a", 0, 0, 0.0503], ["As", "3a", 0, 0, 0.2436], ["As", "3a", 0, 0, 0.4479], ["As", "3a", 0, 0, 0.8457], ["Se", "3a", 0, 0, 0.6402]], "relaxed_in": "r²SCAN+rVV10", "starting_structure": "a calculated one, made by putting other elements into a structure from the Materials Project or the Crystallography Open Database and relaxing it with the learned potential PET-OMat"}, "ground_state": {"method": "r²SCAN+rVV10", "program": "our DFT code", "energy_above_hull_meV_per_atom": 17, "magnetic_order": "none"}, "notes_on_the_results": {"notes": ["VASP then ran HSE06 on three of the defect's structures and on the perfect cell, with the atoms held. Those are the states that were stable in r²SCAN or might become so, and the hybrid hasn't tested any other charge. The valence-band top is the perfect cell's highest level, moved by HSE06's own step from its k-point to the true top, and the gap of 1.0 eV is HSE06's by our DFT code. These values leave out spin–orbit coupling, which narrows the ground state's gap by 0.11 eV. The step from the perfect cell's highest filled level to the valence-band top is 0.23 eV, by two HSE06 runs in our DFT code on r²SCAN+rVV10's structures: the perfect supercell at its one k-point, and the crystal's own cell on a k-mesh. Having only one k-point shifts that level, usually downwards through the exact exchange, and counting the step from it cancels that error.", "As the Fermi level rises through the gap, the defect's charge goes from +1 to −1. (+1/−1) lies 0.77 eV above the valence-band top and 0.21 eV below the conduction-band bottom. It takes more than one electron at once (negative U), and there the charge 0 lies 0.21 eV higher by a hydrogen-like estimate.", "Counting from the valence-band top, the study from r²SCAN+rVV10's energies, in the same gap, has (+1/−1) at 0.54 eV.", "At a charge of +1, it has 3 Ga at 2.00 to 2.02 Å, where As had 3 Ga at 2.45 Å and 1 Hg at 2.53 Å (of which 1 Hg is now 4.08 Å away), and lies 0.5 Å off the site, and one Hg atom has moved 1.0 Å away from the defect's site. At a charge of −1, it has 3 Ga at 1.94 to 2.14 Å, where As had 3 Ga at 2.45 Å and 1 Hg at 2.53 Å (of which 1 Hg is now 2.92 Å away), and lies 0.8 Å off the site, and one Hg atom has moved 1.1 Å off its site."]}, "run_times": {"this_property": ["Our DFT code, r²SCAN single point, 2 runs (10 atoms): 11 s (49 k-points) and 15 s (196 k-points) on 4 vCPUs (AMD EPYC).", "Our DFT code, r²SCAN single point with band energies (10 atoms, 121 k-points, bands at 88 k-points): 20 s on 16 vCPUs (AMD EPYC).", "Our DFT code, r²SCAN single point with band energies (10 atoms, 121 k-points, bands at 3 k-points): 15 s on 4 vCPUs (AMD EPYC).", "Our DFT code, HSE06 single point (10 atoms, 100 k-points): 1.9 min on 16 vCPUs (AMD EPYC).", "Our DFT code, r²SCAN single point with band energies (10 atoms, 100 k-points, bands at 4 k-points): 12 s on 4 vCPUs (AMD EPYC).", "Our DFT code, r²SCAN DFPT Γ-point phonons, permittivity and Born charges with their ground state (10 atoms, 196 k-points, further k-points of its own for the field's response): 3.1 min on 16 vCPUs (AMD EPYC).", "pydefect, finite-size charge corrections, 17 runs: 2 to 4 s each on 4 vCPUs, summing to 39 s.", "Our DFT code, HSE06 single point of the perfect supercell for the step to the valence-band top (70 atoms, 1 k-point): 54 s on 16 vCPUs (Intel Xeon).", "Our DFT code, HSE06 single point with band edges for the step to the valence-band top (10 atoms, 98 k-points): 19 s on 16 vCPUs (Intel Xeon).", "Its runs, timed or not, include those on the perfect crystal, and the semilocal search for the defect's structures."]}}